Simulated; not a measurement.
{"formula": "Zr2TiO6", "space_group": "P4_2/mnm", "property": "Raman spectrum", "method": {"name": "harmonic modes at Γ, from force constants, Born charges and Raman tensors by perturbation theory in r²SCAN, with Placzek's formula for a powder's areas at 532 nm and 300 K, off resonance", "program": "The DFT code, with our own scripts for the modes, their symmetries and their areas", "known_error": "In our tests on 40 insulators, half of 110 measured Raman lines were met within 1.4%, and nine in ten within 7%; the line of largest area was the one that is measured strongest in 8 of 10 crystals (whose spectra we took from memory), and no efficiency was set against a measured one."}, "notes": ["Strongest means of largest area. Widths aren't calculated, and a narrow line may stand taller.", "Only a few kinds of bond are examined in naming a mode's motion, so it may also stretch others.", "The remaining notes are on the crystal's structure and ground state.", "The gap in r²SCAN is typically 20 to 30% too narrow, by our tests."], "caution": "Some of these results are doubtful; see the notes after them.", "values": {"lines_allowed_by_symmetry": 16, "strongest_line_cm-1": 591, "strongest_line_percent_of_area": 36, "strongest_line_efficiency_1e-9_per_cm_per_sr": 440, "total_efficiency_1e-9_per_cm_per_sr": 1200, "lines": [{"frequency_cm-1": 78, "symmetry": "Eg", "area_percent_of_strongest": 2, "kinetic_energy_and_motion": "Zr 95%"}, {"frequency_cm-1": 126, "symmetry": "B1g", "area_percent_of_strongest": "<1", "kinetic_energy_and_motion": "O 100%"}, {"frequency_cm-1": 218, "symmetry": "Eg", "area_percent_of_strongest": "<1", "kinetic_energy_and_motion": "Zr 84%, O 16%"}, {"frequency_cm-1": 276, "symmetry": "Eg", "area_percent_of_strongest": "<1", "kinetic_energy_and_motion": "O 84%, Zr 16%"}, {"frequency_cm-1": 285, "symmetry": "B2g", "area_percent_of_strongest": 2, "kinetic_energy_and_motion": "Zr 82%, O 18%"}, {"frequency_cm-1": 300, "symmetry": "A1g", "area_percent_of_strongest": 4, "kinetic_energy_and_motion": "Zr 99%"}, {"frequency_cm-1": 367, "symmetry": "B1g", "area_percent_of_strongest": 2, "kinetic_energy_and_motion": "O 100%"}, {"frequency_cm-1": 395, "symmetry": "Eg", "area_percent_of_strongest": "<1", "kinetic_energy_and_motion": "O 96%; stretches Zr–O"}, {"frequency_cm-1": 443, "symmetry": "Eg", "area_percent_of_strongest": 97, "kinetic_energy_and_motion": "O 99%; stretches Ti–O and Zr–O"}, {"frequency_cm-1": 470, "symmetry": "Eg", "area_percent_of_strongest": 30, "kinetic_energy_and_motion": "O 99%; stretches Zr–O"}, {"frequency_cm-1": 475, "symmetry": "A1g", "area_percent_of_strongest": 16, "kinetic_energy_and_motion": "O 100%; stretches Zr–O and Ti–O"}, {"frequency_cm-1": 519, "symmetry": "B2g", "area_percent_of_strongest": "<1", "kinetic_energy_and_motion": "O 99%; stretches Ti–O and Zr–O"}, {"frequency_cm-1": 591, "symmetry": "A1g", "area_percent_of_strongest": 100, "kinetic_energy_and_motion": "O 99%; stretches Zr–O"}, {"frequency_cm-1": 682, "symmetry": "B2g", "area_percent_of_strongest": "<1", "kinetic_energy_and_motion": "O 83%, Zr 17%; stretches Zr–O"}, {"frequency_cm-1": 727, "symmetry": "A1g", "area_percent_of_strongest": 22, "kinetic_energy_and_motion": "O 100%; stretches Ti–O and Zr–O"}, {"frequency_cm-1": 790, "symmetry": "B2g", "area_percent_of_strongest": "<1", "kinetic_energy_and_motion": "O 100%; stretches Zr–O"}], "optical_modes_by_where_symmetry_allows_them": {"Raman": "4A1g + 2B1g + 4B2g + 6Eg", "infrared": "4A2u + 8Eu", "neither Raman nor infrared": "A1u + 2A2g + 5B1u + B2u"}, "mean_electronic_permittivity": 5.34}, "structure": {"cell": {"a": 4.776, "c": 9.473}, "sites": [["Zr", "4e", 0, 0, 0.3327], ["Ti", "2a", 0, 0, 0], ["O", "4f", 0.2951, 0.2951, 0], ["O", "8j", 0.3099, 0.3099, 0.3425]], "relaxed_in": "r²SCAN", "starting_structure": "a calculated one from the Alexandria database"}, "ground_state": {"method": "r²SCAN", "program": "dft", "energy_above_hull_meV_per_atom": 66, "magnetic_order": "none"}, "notes_on_the_results": {"notes": ["The line at 443 cm⁻¹ is 97% as strong as the strongest, so a small error could make them change places.", "In the vibration at 591 cm⁻¹, with the largest move of an atom taken as 0.1 Å, the first-order changes of length include −0.02 to +0.10 Å for Ti–O (1.97 to 1.99 Å long, and changing most at 1.99) and −0.10 to +0.08 Å for Zr–O (2.10 Å long).", "For the three strongest lines, the sites with at least 15% of the kinetic energy are: O2 (67%) and O1 (32%) in the A1g line at 591 cm⁻¹; O2 (77%) and O1 (22%) in the Eg line at 443 cm⁻¹; O2 (76%) and O1 (23%) in the Eg line at 470 cm⁻¹. An element's sites are numbered in the structure's order.", "A separate calculation of its harmonic spectrum, by frozen waves, found no imaginary mode at its own wavevectors."]}, "run_times": {"this_property": ["r²SCAN DFPT Γ-point phonons, permittivity and Born charges with their ground state (18 atoms, 75 k-points, further k-points of its own for the field's response): 43 s on 16 vCPUs (Intel Xeon).", "r²SCAN DFPT Γ-point phonons with their ground state (18 atoms, 192 k-points): 94 s on 16 vCPUs (Intel Xeon).", "r²SCAN DFPT Raman tensors and χ⁽²⁾ with their ground state (18 atoms, 32 k-points, further k-points of its own for the field's response): 60 s on 16 vCPUs (Intel Xeon).", "Together these used 53 vCPU-minutes."]}}